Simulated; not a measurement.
{"formula": "Pd6CuBi", "space_group": "P4/mmm", "property": "relaxed structure and formation energy", "method": {"name": "r²SCAN", "program": "dft", "known_error": "On alloys and other crystals with few anions or none in our tests, it missed measured formation enthalpies by 0.05 eV per atom and volumes by 1.5% on average. Its competing phases and elements may have used any of our builds. Put on one zero, their energies agreed within 0.13 meV per atom in nine of ten, but about one magnetic run in fifty ended in another state."}, "notes": ["A learned potential took the relaxation's first steps, and DFT finished it. No distortion of lower symmetry was looked for, except any that an order of spins or orbitals brings, so the crystal may be unstable against one.", "The values with spin–orbit coupling rest on a further run, with no atom moved. All the others leave it out. In our tests on four compounds of Pb, formation energies lay 0.12 eV per atom below measured enthalpies on average without the coupling, and 0.03 below with it.", "The hull is built from a list of measured and predicted phases of these elements, in the same method. Most of those were relaxed by a learned potential and then loosely by DFT, which in a few left the potential's cell as it was.", "In our tests the cohesive energies of 22 transition metals missed by 0.4 eV per atom on average, and a compound carries its elements' errors in proportion.", "Without spin–orbit coupling, which lowers free atoms of Tl, Pb, Bi and Po, the cohesive energy is too high.", "The states at the Fermi level are averaged over about 0.1 eV.", "A label such as Pd1 counts that element's sites, in the structure's order.", "The formation energy is relative to fcc Pd (ferromagnetic in r²SCAN, unlike the real metal; the moments lower that metal by about 10 meV per Pd atom), fcc Cu and rhombohedral Bi.", "Our list of phases has no other structure of this formula, so none was compared."], "values": {"formation_energy_eV_per_atom": -0.138, "energy_above_hull_meV_per_atom": 39, "cohesive_energy_eV_per_atom": 3.99, "band_gap_eV": 0.0, "states_at_fermi_level_per_eV_per_atom": 0.74, "unenhanced_sommerfeld_coefficient_mJ_per_K2_per_mol_of_atoms": 1.75, "density_g_per_cm3": 12.05, "volume_Å3_per_atom": 15.69, "magnetic_order": "none", "formation_energy_with_spin_orbit_eV_per_atom": -0.109, "band_gap_with_spin_orbit_eV": 0.0, "states_at_fermi_level_with_spin_orbit_per_eV_per_atom": 0.77, "dimensions_of_bonding": 3, "is_polar": false, "nearest_neighbours_Å": {"Pd–Cu": 2.7, "Pd–Pd": 2.7, "Pd–Bi": 2.85}, "neighbours": {"Pd1": "8 Pd at 2.70 Å and 4 Cu at 2.85 Å [cuboctahedron]", "Pd2": "4 Bi at 2.85 Å and 8 Pd at 2.88 Å [cuboctahedron]", "Pd3": "8 Pd (2 at 2.70, 4 at 2.85 and 2 at 2.88 Å), 2 Cu at 2.70 Å and 2 Bi at 2.88 Å [cuboctahedron]", "Cu": "12 Pd (8 at 2.70 and 4 at 2.85 Å) [cuboctahedron]", "Bi": "12 Pd (4 at 2.85 and 8 at 2.88 Å) [cuboctahedron]"}, "shortest_distances_of_other_pairs_Å": {"Cu–Bi": 3.85}, "lowest_mixture_of_other_formulas": [{"formula": "Pd5Bi", "space_group": "C2/m", "share_of_atoms": 0.75, "formation_energy_eV_per_atom": -0.195, "structure_is_from": "Alexandria"}, {"formula": "PdCu", "space_group": "Pm-3m", "share_of_atoms": 0.25, "formation_energy_eV_per_atom": -0.124, "structure_is_from": "the Materials Project"}], "energy_above_that_mixture_meV_per_atom": 39}, "structure": {"cell": {"a": 4.036, "c": 7.707}, "sites": [["Pd", "1a", 0, 0, 0], ["Pd", "1b", 0, 0, 0.5], ["Pd", "4i", 0, 0.5, 0.2332], ["Cu", "1c", 0.5, 0.5, 0], ["Bi", "1d", 0.5, 0.5, 0.5]], "relaxed_in": "r²SCAN", "before_relaxation": {"source": "a calculated one from the Alexandria database", "space_group": "P4/mmm", "cell": {"a": 4.053, "c": 7.9}, "sites": [["Pd", "1a", 0, 0, 0], ["Pd", "1b", 0, 0, 0.5], ["Pd", "4i", 0, 0.5, 0.2335], ["Cu", "1c", 0.5, 0.5, 0], ["Bi", "1d", 0.5, 0.5, 0.5]]}}, "notes_on_the_results": {"notes": ["No lower state came from starting with parallel or opposed spins."]}, "run_times": {"relaxation_and_ground_state": ["The learned potential PET-MAD, first guess at the structure, which DFT may not use (8 atoms): 13 s on 4 vCPUs (AMD EPYC).", "r²SCAN single point, 10 runs: from 8 s (8 atoms, 294 k-points, light settings) to 35 s (16 atoms, 144 k-points, spin-polarised, light settings) on 4 vCPUs, summing to 3.1 min.", "r²SCAN single point (16 atoms, 144 k-points, spin-polarised, light settings): 15 s on 16 vCPUs (AMD EPYC).", "r²SCAN relaxation (8 atoms, 294 k-points, 6 steps): 22 s on 4 vCPUs (AMD EPYC).", "r²SCAN single point with band energies (8 atoms, 384 k-points, bands at 160 k-points): 15 s on 4 vCPUs (AMD EPYC).", "r²SCAN single point with density of states (8 atoms, 144 k-points, 1,152-point k-mesh for the density of states): 32 s on 4 vCPUs (AMD EPYC).", "r²SCAN+SOC single point with density of states (8 atoms, 144 k-points, 1,152-point k-mesh for the density of states): 21 s on 16 vCPUs (AMD EPYC).", "Together these used 28 vCPU-minutes."]}}